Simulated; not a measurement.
{"formula": "Cs3TaTe2S2", "space_group": "Fmm2", "property": "relaxed structure and formation energy", "method": {"name": "r²SCAN+rVV10", "program": "dft"}, "notes": ["The values with spin–orbit coupling rest on a further run, with no atom moved. All the others leave it out.", "The hull is built from a list of measured and predicted phases of these elements, in the same method. Most of those were relaxed by a learned potential and then loosely by DFT, which in a few left the potential's cell as it was.", "In our tests the cohesive energies of 22 transition metals missed by 0.4 eV per atom on average, and a compound carries its elements' errors in proportion.", "A label such as Cs1 counts that element's sites, in the structure's order.", "The formation energy is relative to bcc Cs, bcc Ta, trigonal Te and orthorhombic S₈.", "Our list of phases has no other structure of this formula, so none was compared.", "The gap in r²SCAN+rVV10 is typically 20 to 30% too narrow, by our tests.", "With spin–orbit coupling a gap in r²SCAN+rVV10 is usually too narrow, so it needn't be nearer the real one than the gap without."], "values": {"formation_energy_eV_per_atom": -1.256, "energy_above_hull_meV_per_atom": 40, "cohesive_energy_eV_per_atom": 3.99, "band_gap_eV": 2.26, "gap_is_direct": true, "least_direct_gap_eV": 2.26, "density_g_per_cm3": 4.41, "volume_Å3_per_atom": 42.29, "magnetic_order": "none", "formation_energy_with_spin_orbit_eV_per_atom": -1.254, "band_gap_with_spin_orbit_eV": 2.12, "least_direct_gap_with_spin_orbit_eV": 2.17, "dimensions_of_bonding": 3, "is_polar": true, "nearest_neighbours_Å": {"Ta–S": 2.24, "Ta–Te": 2.65, "Cs–S": 3.44}, "neighbours": {"Cs1": "4 S (2 at 3.49 and 2 at 4.29 Å, the nearest two 63° apart), 4 Te (2 at 3.94 and 2 at 4.42 Å) and 1 Ta at 4.29 Å [distorted CsS₄Te₄ triangular dodecahedron]", "Cs2": "2 S at 3.44 Å (162° apart) and 4 Te at 3.82 Å", "Ta": "2 S at 2.24 Å (108° apart) and 2 Te at 2.65 Å [TaS₂Te₂ tetrahedron]", "Te": "1 Ta at 2.65 Å and 6 Cs (4 at 3.82, 1 at 3.94 and 1 at 4.42 Å)", "S": "1 Ta at 2.24 Å and 4 Cs (2 at 3.44, 1 at 3.49 and 1 at 4.29 Å)"}, "lowest_mixture_of_other_formulas": [{"formula": "Cs3TaS4", "space_group": "Pnma", "share_of_atoms": 0.5, "formation_energy_eV_per_atom": -1.55, "structure_is_from": "the Materials Project"}, {"formula": "Cs3TaTe4", "space_group": "Pnma", "share_of_atoms": 0.5, "formation_energy_eV_per_atom": -1.042, "structure_is_by_analogy": true}], "energy_above_that_mixture_meV_per_atom": 40}, "structure": {"cell": {"a": 11.642, "b": 12.873, "c": 9.03}, "sites": [["Cs", "4a", 0, 0, 0], ["Cs", "8b", 0.25, 0.25, 0.1108], ["Ta", "4a", 0, 0, 0.525], ["Te", "8c", 0, 0.1711, 0.3613], ["S", "8d", 0.1564, 0, 0.6704]], "relaxed_in": "r²SCAN+rVV10", "before_relaxation": {"source": "a guess, made by putting other elements into a structure that a learned potential had relaxed, and scaling its cell", "space_group": "Fmm2", "cell": {"a": 12.066, "b": 12.836, "c": 9.241}, "sites": [["Cs", "4a", 0, 0, 0], ["Cs", "8b", 0.25, 0.25, 0.1262], ["Ta", "4a", 0, 0, 0.5341], ["Te", "8c", 0, 0.1651, 0.3765], ["S", "8d", 0.1453, 0, 0.6679]]}}, "notes_on_the_results": {"notes": ["DFT reaches this structure both by itself and after a learned potential has taken the relaxation's first steps. No distortion of lower symmetry was looked for, except any that an order of spins or orbitals brings, so the crystal may be unstable against one.", "No moments survive from a start with parallel spins.", "The band gap is direct, at the zone-boundary point k = (0, 0, 1). Here k is in the reciprocal axes of the conventional cell."], "on_the_method": {"known_error": "On compounds with a large volume per atom in our tests, it missed measured formation enthalpies by 0.06 eV per atom and volumes by 1.7% on average. Its competing phases and elements may have used any of our builds. Put on one zero, their energies agreed within 0.13 meV per atom in nine of ten, but about one magnetic run in fifty ended in another state."}}, "run_times": {"relaxation_and_ground_state": ["The learned potential PET-MAD, first guess at the structure, which DFT may not use (8 atoms): 13 s on 4 vCPUs (Intel Xeon).", "r²SCAN+rVV10 single point, 3 runs (8 atoms, 3×3×3 k-mesh): from 9 s to 22 s (spin-polarised) on 4 vCPUs (Intel Xeon), summing to 53 s.", "r²SCAN+rVV10 relaxation, 2 runs (8 atoms, 3×3×3 k-mesh): 21 s (6 steps) and 29 s (7 steps) on 4 vCPUs (Intel Xeon).", "r²SCAN+rVV10 relaxation (8 atoms, 5×5×5 k-mesh, 2 steps): 9 s on 16 vCPUs (Intel Xeon).", "r²SCAN+rVV10 single point with band energies, 2 runs (8 atoms, 3×3×3 k-mesh): 18 s (bands at 8 k-points) and 29 s (bands at 52 k-points) on 4 vCPUs (Intel Xeon).", "r²SCAN+rVV10+SOC single point with band energies, 2 runs (8 atoms, 3×3×3 k-mesh): 14 s (bands at 9 k-points) and 14 s (with a search for the band edges over many further k-points) on 16 vCPUs (Intel Xeon).", "Together these used 21 vCPU-minutes."]}}